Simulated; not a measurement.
{"material": "amorphous C₇₈H₂₂ at 2.332 g/cm³", "family": "covalent amorphous films", "design": {"base": "C", "second": "H", "second_percent": 22, "third": null, "third_percent": 0, "fourth": null, "fourth_percent": 0, "packing": 78}, "nominal_atomic_percent": {"C": 78.0, "H": 22.0}, "method": "One cell of this glass, which learned potentials quenched from the melt and DFT then relaxed. One cell's values scatter about the glass's. Springs hindered gas molecules from forming while it was hot, and where there is Si they also hinder any O from bonding to C or H. The density is an input. So fast a quench leaves far more dangling bonds than a real film has, and the composition may really crystallise or unmix. VASP then calculated the cells in r²SCAN+rVV10 at one k-point, without spin. A cell counts as relaxed if no force is over 0.15 eV/Å. A learned potential proposes how the ions follow a strain or a field, and directions in which it slides are pinned. That can leave one cell's modulus a fifth too high. The moduli are Voigt's averages, an upper bound. Neighbours are counted within 0.4 Å of the sum of their covalent radii but not across four-membered rings, and their means are over the atoms other than hydrogen. The mean bond length averages each kind of bond's median, and leaves out bonds to hydrogen. The formation energy is from the elements' crystals and molecules, whose runs had their own cutoff and k-meshes, with no correction. The electrons' responses are plain r²SCAN's. The spectrum is of independent electrons on a finer mesh, with the empty bands raised by HSE06's shift. The index is at 633 nm, from ε∞ in a finite field, with that spectrum's dispersion. A defect's absorption can pull a cell's index below √ε∞.", "check_against_measurements": {"summary": "Against measurements on deposited films, at their measured densities, this method's mean error, and its root-mean-square error in a change, were: Young's modulus 15% high and 31% (9 cases, and 4 with no value); index 31% high and 76% (10 cases, and 7 with no value); dielectric constant κ 4% low and 23% (13 cases, and 1 with no value). Over amorphous materials of all sorts, they were 1% high and 2% for 50 bond lengths, and 1% high and 13% for 53 coordination numbers. The index did no better than predicting no change. No formation energy or thermal conductivity was compared.", "properties": {"Young's modulus": {"bar": "missed, with an error in a change of 31%, against a bar of 22% and 143% for predicting no change", "least_change_taken_as_resolved": "37%"}, "dielectric constant κ": {"bar": "missed, with an error in a change of 23%, against a bar of 15% and 40% for predicting no change", "least_change_taken_as_resolved": "27%"}, "mean bond length": {"bar": "missed, with an error in a change of 2.7% among films, against a bar of 2% and 22% for predicting no change", "least_change_taken_as_resolved": "4%"}, "mean coordination number": {"bar": "missed, with an error in a change of 13% (15% among films), against a bar of 10% and 69% for predicting no change", "least_change_taken_as_resolved": "17%"}}, "failed": {"refractive index": "an error in a change of 76%, against a bar of 3.5% and 18% for predicting no change"}}, "atoms_in_the_cell": {"C": 92, "H": 26}, "density_g_per_cm3": 2.332, "youngs_modulus_gpa": 276.753, "mean_coordination": 3.326, "mean_bond_length_angstrom": 1.47, "formation_energy_ev_per_atom": 0.395, "pressure_gpa": 7.769, "bulk_modulus_gpa": 187.351, "shear_modulus_gpa": 110.366, "hse06_gap_between_levels_at_gamma_ev": 0.424, "failures": ["It gave no response to a field. Its gap in r²SCAN is under 0.25 eV, which is too narrow for a finite field."], "structure_from_the_learned_potential": {"cubic_cell_side_angstrom": 9.304, "positions_angstrom": {"C": [[8.491, 8.776, 4.634], [2.96, 7.733, 4.369], [1.803, 7.584, 7.34], [2.904, 5.333, 8.553], [0.887, 8.658, 7.356], [4.322, 7.37, 4.542], [7.677, 2.846, 7.906], [3.983, 1.083, 0.54], [7.403, 8.095, 2.289], [4.428, 0.207, 2.654], [5.512, 3.47, 5.302], [1.609, 1.31, 9.174], [8.831, 4.387, 3.969], [1.269, 0.143, 0.606], [5.137, 5.963, 0.225], [8.059, 2.273, 2.141], [2.266, 7.448, 1.544], [3.144, 4.82, 1.554], [0.062, 4.65, 1.594], [4.64, 5.009, 1.381], [1.698, 2.823, 4.504], [1.241, 0.393, 3.571], [6.437, 5.534, 8.574], [8.557, 4.96, 6.43], [0.642, 2.217, 8.709], [5.105, 2.522, 4.341], [9.203, 5.945, 7.402], [8.94, 1.732, 5.119], [3.916, 1.793, 4.47], [5.5, 6.942, 1.31], [7.171, 5.41, 5.996], [2.386, 0.565, 5.79], [3.325, 5.325, 4.053], [7.951, 5.076, 1.399], [9.217, 8.913, 0.882], [5.425, 6.974, 6.723], [5.31, 1.559, 0.981], [6.369, 2.099, 0.301], [6.31, 2.569, 8.27], [8.811, 8.812, 7.793], [2.187, 6.431, 4.274], [8.115, 0.167, 6.87], [1.069, 0.208, 6.305], [1.059, 6.206, 5.325], [3.575, 0.149, 1.424], [8.333, 8.642, 9.121], [0.65, 1.779, 3.972], [1.805, 3.741, 3.31], [2.369, 8.728, 1.188], [4.211, 7.016, 7.456], [4.03, 6.104, 8.529], [2.127, 3.999, 6.606], [6.677, 4.195, 5.148], [9.093, 5.517, 8.802], [3.681, 2.332, 7.878], [6.369, 6.032, 7.111], [0.413, 3.889, 2.82], [6.553, 7.835, 1.2], [5.25, 5.976, 2.447], [5.219, 7.878, 5.521], [3.195, 2.975, 6.585], [1.287, 6.254, 6.888], [9.259, 2.814, 6.054], [2.832, 4.518, 2.912], [7.555, 3.86, 4.038], [0.131, 8.674, 3.453], [3.663, 0.643, 3.811], [5.925, 2.177, 3.254], [0.22, 4.906, 5.205], [0.136, 2.388, 2.603], [5.046, 2.732, 7.658], [3.067, 1.579, 8.878], [8.558, 2.34, 8.932], [8.381, 3.489, 6.814], [7.14, 2.809, 3.1], [0.802, 4.967, 0.502], [2.164, 5.142, 7.301], [7.023, 8.267, 9.263], [2.816, 2.063, 5.397], [2.509, 9.184, 4.344], [1.068, 3.684, 5.588], [7.714, 2.082, 0.802], [8.674, 8.623, 2.164], [4.786, 9.177, 6.005], [3.494, 9.158, 6.523], [9.005, 0.404, 5.725], [7.828, 5.481, 9.293], [3.15, 7.899, 7.107], [5.412, 1.242, 2.317], [4.612, 6.067, 3.893], [2.283, 4.875, 0.461], [4.657, 3.597, 6.501]], "H": [[7.552, 9.244, 4.336], [1.352, 6.905, 1.396], [3.133, 6.967, 1.944], [1.031, 2.924, 8.002], [5.393, 0.753, 5.885], [0.61, 7.705, 3.469], [1.601, 6.395, 3.356], [6.214, 4.47, 8.515], [7.82, 5.948, 2.054], [6.234, 5.604, 2.712], [1.628, 0.594, 2.592], [7.082, 0.457, 6.925], [0.835, 2.081, 1.836], [7.294, 6.204, 5.243], [7.06, 7.762, 3.257], [7.918, 1.879, 4.783], [8.605, 6.855, 7.303], [5.119, 4.026, 1.388], [0.383, 7.027, 5.157], [7.213, 4.351, 1.704], [5.359, 5.584, 4.499], [4.602, 4.639, 6.82], [4.92, 8.562, 2.875], [3.368, 4.741, 4.962], [6.412, 8.177, 8.381], [8.197, 7.816, 5.048]]}}, "structure_relaxed_by_dft": {"cubic_cell_side_angstrom": 9.304, "positions_angstrom": {"C": [[8.504, 8.763, 4.656], [2.984, 7.752, 4.406], [1.814, 7.608, 7.317], [2.907, 5.312, 8.548], [0.894, 8.677, 7.357], [4.367, 7.402, 4.54], [7.684, 2.855, 7.909], [3.989, 1.074, 0.529], [7.379, 8.158, 2.3], [4.427, 0.187, 2.646], [5.504, 3.488, 5.265], [1.625, 1.27, 9.142], [8.84, 4.399, 3.958], [1.28, 0.117, 0.599], [5.119, 5.971, 0.243], [8.072, 2.23, 2.152], [2.27, 7.431, 1.561], [3.109, 4.816, 1.549], [0.05, 4.64, 1.586], [4.623, 5.005, 1.396], [1.702, 2.839, 4.512], [1.243, 0.386, 3.589], [6.393, 5.502, 8.599], [8.56, 4.973, 6.431], [0.651, 2.183, 8.696], [5.085, 2.556, 4.291], [9.179, 5.976, 7.407], [8.943, 1.734, 5.133], [3.903, 1.812, 4.419], [5.492, 6.957, 1.323], [7.166, 5.399, 5.999], [2.426, 0.597, 5.804], [3.343, 5.345, 4.075], [7.929, 5.04, 1.393], [9.234, 8.897, 0.888], [5.426, 6.964, 6.742], [5.313, 1.537, 0.967], [6.373, 2.099, 0.292], [6.321, 2.577, 8.263], [8.815, 8.832, 7.801], [2.218, 6.446, 4.309], [8.127, 0.181, 6.868], [1.103, 0.242, 6.32], [1.07, 6.223, 5.337], [3.584, 0.135, 1.415], [8.337, 8.645, 9.129], [0.656, 1.78, 3.975], [1.82, 3.736, 3.315], [2.382, 8.704, 1.193], [4.203, 7.028, 7.481], [4.011, 6.105, 8.54], [2.119, 4.006, 6.604], [6.667, 4.214, 5.122], [9.058, 5.505, 8.796], [3.696, 2.342, 7.863], [6.349, 6.002, 7.121], [0.42, 3.865, 2.801], [6.55, 7.848, 1.208], [5.25, 5.967, 2.462], [5.25, 7.877, 5.573], [3.204, 2.99, 6.578], [1.274, 6.265, 6.909], [9.249, 2.83, 6.052], [2.821, 4.545, 2.928], [7.563, 3.866, 4.035], [0.129, 8.669, 3.463], [3.647, 0.66, 3.774], [5.922, 2.187, 3.227], [0.23, 4.925, 5.203], [0.15, 2.369, 2.607], [5.05, 2.74, 7.64], [3.078, 1.563, 8.85], [8.568, 2.309, 8.94], [8.397, 3.506, 6.837], [7.157, 2.79, 3.11], [0.772, 4.966, 0.482], [2.149, 5.143, 7.31], [7.04, 8.235, 9.261], [2.825, 2.083, 5.382], [2.512, 9.192, 4.348], [1.061, 3.702, 5.584], [7.722, 2.07, 0.804], [8.68, 8.626, 2.173], [4.819, 9.214, 6.034], [3.548, 9.196, 6.563], [9.024, 0.41, 5.731], [7.782, 5.431, 9.289], [3.171, 7.914, 7.118], [5.436, 1.195, 2.311], [4.638, 6.086, 3.903], [2.266, 4.861, 0.455], [4.667, 3.607, 6.48]], "H": [[7.557, 9.233, 4.372], [1.356, 6.882, 1.409], [3.129, 6.945, 1.978], [1.032, 2.883, 7.973], [5.308, 0.783, 5.639], [0.61, 7.697, 3.48], [1.64, 6.425, 3.376], [6.106, 4.447, 8.544], [7.818, 5.939, 2.016], [6.235, 5.574, 2.712], [1.622, 0.567, 2.602], [7.089, 0.478, 6.894], [0.841, 2.055, 1.834], [7.274, 6.232, 5.273], [7.005, 7.871, 3.276], [7.913, 1.857, 4.793], [8.564, 6.876, 7.315], [5.085, 4.01, 1.383], [0.392, 7.048, 5.167], [7.185, 4.335, 1.726], [5.381, 5.595, 4.514], [4.625, 4.653, 6.802], [4.863, 8.498, 2.86], [3.406, 4.739, 4.97], [6.45, 8.082, 8.371], [8.215, 7.8, 5.072]]}}, "run_times": ["melt and quenches on learned NEPs in LAMMPS, and an anneal on PET-MAD-S 1.6, 6 runs (118 to 119 atoms): 5,375 to 9,126 s each on 4 vCPUs (AMD EPYC).", "r²SCAN+rVV10 relaxation in VASP, 6 runs (118 to 119 atoms): 313 to 857 s each on 16 vCPUs (AMD EPYC, Intel Xeon).", "r²SCAN response to a field in VASP, with no result, 3 runs: 32 to 54 s each on 16 vCPUs (AMD EPYC, Intel Xeon).", "r²SCAN+rVV10 elastic constants in VASP, 6 runs (118 to 119 atoms): 567 to 953 s each on 16 vCPUs (AMD EPYC, Intel Xeon).", "HSE06 levels in VASP, 4 runs (118 atoms): 67 to 139 s each on 16 vCPUs (AMD EPYC).", "r²SCAN optical spectrum in VASP, 4 runs (118 atoms): 295 to 368 s each on 16 vCPUs (AMD EPYC).", "r²SCAN response to a field in VASP (118 atoms): 1,453 s on 16 vCPUs (AMD EPYC).", "r²SCAN+rVV10 force constants in VASP (118 atoms): 593 s on 16 vCPUs (AMD EPYC)."]}